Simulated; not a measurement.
{"title": "Ligand exchange on a hydrogen-ended face, on Si(100)-(2×1), with one H on each dimer atom: ZrCl₄ binds at Si–H and loses Cl as HCl", "sort": "ligand exchange on a hydrogen-ended face", "process": "Steps of this sort occur in a precursor's half-cycle of atomic layer deposition. These molecules and this surface are one of many combinations that were calculated for comparison, and need not be a working process.", "equation": "Si–H* + ZrCl₄ → Si–ZrCl₃* + HCl", "notation": "A star marks what is bound to the surface.", "surface": "Si(100)-(2×1), with one H on each dimer atom", "molecules": ["ZrCl₄, zirconium tetrachloride", "HCl, hydrogen chloride"], "series": [{"series": "on several surfaces: ZrCl₄ binds at X–H and loses Cl as HCl", "what_changes": "the surface", "here": "Si(100)-(2×1), with one H on each dimer atom"}, {"series": "on Si(100)-(2×1), with one H on each dimer atom: MCl₄ binds at Si–H and loses Cl as HCl", "what_changes": "the central atom M", "here": "Zr"}, {"series": "on Si(100)-(2×1), with one H on each dimer atom: ZrL₄ binds at Si–H and loses L as HL", "what_changes": "the ligand L", "here": "Cl"}], "method": {"slab": "The slab was cut from the bulk crystal, with 7 atomic layers and an H-capped back. The lowest 2 layers and their H are held. The cell has r²SCAN+rVV10's own lattice constants. This is the flat monohydride, whereas a wafer that was last cleaned in HF is rougher and richer in H. For this record DFT relaxed all but the 32 held atoms of the slab's 80 (Si₅₆H₂₄), in a periodic cell of 10.87 by 10.87 Å at 90° (1.18 nm²) that is 27.5 Å high.", "dft": "Plane-wave PAW DFT in our DFT code, with a cutoff of 510 eV (around which the plane waves fade out), a 2×2 mesh of k-points shifted from Γ by 0.5 and 0.5 of a step, Gaussian smearing of 0.01 eV and a dipole correction. Each gas is one molecule in a box, at the same cutoff. Structures were converged on r²SCAN+rVV10's own forces, to 0.03 eV/Å unless a doubt says otherwise, by our optimiser, in which a learned potential only chooses the next point. Each energy is then a single point with a search for lower electronic states, magnetic ones included. The values in HSE06-D3(BJ), rev-vdW-DF2, RPBE and ωB97M-V are such single points on r²SCAN+rVV10's structures, and not those methods' own minima or saddles. RPBE has no dispersion term, so can put a state that dispersion binds, as it does a large adsorbed molecule, far too high.", "search": "Paths were searched with the potential PET-MAD (PET-MAD-S 1.6, learned from r²SCAN without spin), with D3(BJ) added. From 2 choices of reacting atoms it relaxed 195 poses with the bonds half made, tried to climb from 7 of them to saddles, and drove the bonds from 20 other starts, and found 27 paths, repeats included. A second learned potential made 119 further searches for saddles and relaxed 200 poses of the adsorbed gas. 4 of the lowest paths were then tried in DFT. The record gives one that runs downhill from the gas if there is one, and otherwise the lowest, preferring those without side reactions. Each saddle has a negative curvature in DFT, and was followed down on both sides. A lower path, or another reaction altogether, may exist. Any barrier between the gas and the path's start wasn't searched for in DFT.", "clusters": "A value “on a cluster” is the slab's in ωB97M-V, plus the named method's less ωB97M-V's on H10Cl4Si4Zr, which is cut from each structure around the reacting atoms, with H on its 8 cut bonds. A gas is its own cluster. Those runs are our DFT code's, all-electron and scalar-relativistic, with the functionals in x2c-TZVPPall with added diffuse functions, and with no counterpoise correction. CCSD(T) is on restricted Hartree–Fock orbitals, with a frozen core and frozen natural orbitals, in x2c-TZVPPall, and MP2 adds the step to x2c-QZVPPall with diffuse functions, without extrapolating. Whatever the cluster leaves out, such as most of a molecule's binding by dispersion, stays the hybrid's. As a test of the cut, the change from r²SCAN+rVV10 to ωB97M-V in the barrier differs by 0.01 eV between cluster and slab, or 1% of that value.", "zero_point_terms": "They are harmonic, from the vibrations of 11 atoms at and around the reacting bonds, with all the others held. Each is for r²SCAN+rVV10's own states, and needn't suit a method whose value is between others.", "warnings": "The optimiser's points go through the program's interface for dynamics, which can warn of a trajectory's energy whenever the search jumps to an unrelated structure. A real change of electronic state at a given structure shows against its single point, and is then listed as a doubt."}, "known_errors": ["This sort of step hasn't been checked against measurements. Where 17 of our saddles' energies from the gas were set against experiments, mostly for small molecules on silicon and metals, r²SCAN+rVV10 was off by 0.38 eV on average (70% of their mean size), and too low in 16. On the same structures the error was 0.30 eV (55%) in rev-vdW-DF2, 0.28 eV (51%) in RPBE.", "In 97 random steps of this kind, searched with one potential, a second search with twice the tries found a path more than 0.1 eV lower, or one with no barrier, in 16, where barriers averaged 0.9 eV. Three slower ones hadn't ended, and neither search can find a mechanism that wasn't among its routes.", "On our structures, mostly of non-metals, VASP's single points repeated 133 of r²SCAN+rVV10's barriers to 0.008 eV on average (1% of their mean size), and 159 reaction energies to 0.012 eV (1%). A finer k-mesh moved such values by under 0.01 eV on average (under 1%), and by 0.17 eV at most.", "Energies are electronic ones, extrapolated to no smearing, with no zero-point, thermal or entropy terms and no spin–orbit coupling. They hold for this slab and coverage, and the slab's size wasn't varied for this case."], "reacting_bonds": {"site_and_mechanism": "at a SiH bonded to three Si, with that group's own hydrogen", "bonds_to_form": ["H79–Cl83", "Zr81–Si55"], "bonds_to_break": ["Si55–H79"], "bonds_free_to_break_or_stay": ["Zr81–Cl83"]}, "outcome": "One saddle was found on the path. The path's largest rise is from the path's start to the products apart.", "values": [{"quantity": "barrier", "definition": "The energy of the saddle less that of the path's start.", "eV": {"r²SCAN+rVV10": 1.64, "CCSD(T) on a cluster": 1.76, "HSE06-D3(BJ)": 1.57, "rev-vdW-DF2": 1.59, "RPBE": 1.66, "ωB97M-V": 1.79}, "agreement": "The slab's 4 methods with dispersion span 0.22 eV, or 13% of r²SCAN+rVV10's value.", "zero_point_term_to_add_eV": {"r²SCAN+rVV10": -0.06}}, {"quantity": "saddle's energy from the gas", "definition": "The energy of the saddle less that of the reactants apart. It's negative where the saddle lies below the gas's level.", "eV": {"r²SCAN+rVV10": 1.17, "CCSD(T) on a cluster": 1.17, "HSE06-D3(BJ)": 0.87, "rev-vdW-DF2": 1.16, "RPBE": 2.16, "ωB97M-V": 1.2}, "agreement": "The slab's 4 methods with dispersion agree on the sign, and span 0.33 eV, or 28% of r²SCAN+rVV10's value. RPBE, without dispersion, has the same sign as r²SCAN+rVV10.", "zero_point_term_to_add_eV": {"r²SCAN+rVV10": -0.05}}, {"quantity": "reverse barrier", "definition": "The energy of the saddle less that of the path's end.", "eV": {"r²SCAN+rVV10": 0.2, "CCSD(T) on a cluster": 0.26, "HSE06-D3(BJ)": 0.21, "rev-vdW-DF2": 0.19, "RPBE": 0.17, "ωB97M-V": 0.26}, "agreement": "The slab's 4 methods with dispersion span 0.07 eV, or 35% of r²SCAN+rVV10's value.", "zero_point_term_to_add_eV": {"r²SCAN+rVV10": -0.06}}, {"quantity": "largest rise", "definition": "Each method's own largest rise from one state to a later one, between the reactants and the products, among the states that it calculated. In r²SCAN+rVV10 it's from the path's start to the products apart.", "eV": {"r²SCAN+rVV10": 1.86, "CCSD(T) on a cluster": 1.87, "HSE06-D3(BJ)": 1.78, "rev-vdW-DF2": 1.76, "RPBE": 2.16, "ωB97M-V": 1.96}, "agreement": "The slab's 4 methods with dispersion span 0.20 eV, or 11% of r²SCAN+rVV10's value.", "zero_point_term_to_add_eV": {"r²SCAN+rVV10": -0.06}}, {"quantity": "adsorption energy", "definition": "The energy of the path's start less that of the reactants apart. It's negative where the gas binds, before it reacts. Only places near the reacting sites were searched.", "eV": {"r²SCAN+rVV10": -0.47, "CCSD(T) on a cluster": -0.58, "HSE06-D3(BJ)": -0.71, "rev-vdW-DF2": -0.44, "RPBE": 0.5, "ωB97M-V": -0.6}, "agreement": "The slab's 4 methods with dispersion agree on the sign, and span 0.27 eV, or 57% of r²SCAN+rVV10's value. RPBE, without dispersion, has the opposite sign to r²SCAN+rVV10.", "zero_point_term_to_add_eV": {"r²SCAN+rVV10": 0.01}}, {"quantity": "reaction energy", "definition": "The energy of the products apart less that of the reactants apart. It's negative where the step releases energy. The surface after was relaxed from this path's end, and may not be in its lowest form.", "eV": {"r²SCAN+rVV10": 1.39, "CCSD(T) on a cluster": 1.29, "HSE06-D3(BJ)": 1.07, "rev-vdW-DF2": 1.32, "RPBE": 1.78, "ωB97M-V": 1.36}, "agreement": "The slab's 4 methods with dispersion agree on the sign, and span 0.32 eV, or 23% of r²SCAN+rVV10's value. RPBE, without dispersion, has the same sign as r²SCAN+rVV10.", "zero_point_term_to_add_eV": {"r²SCAN+rVV10": -0.05}}, {"quantity": "reaction energy before anything leaves", "definition": "The energy of the path's end less that of the reactants apart.", "eV": {"r²SCAN+rVV10": 0.98, "CCSD(T) on a cluster": 0.92, "HSE06-D3(BJ)": 0.66, "rev-vdW-DF2": 0.97, "RPBE": 1.99, "ωB97M-V": 0.94}, "agreement": "The slab's 4 methods with dispersion agree on the sign, and span 0.32 eV, or 33% of r²SCAN+rVV10's value. RPBE, without dispersion, has the same sign as r²SCAN+rVV10.", "zero_point_term_to_add_eV": {"r²SCAN+rVV10": 0.01}}, {"quantity": "desorption energy of what leaves", "definition": "The energy of the products apart less that of the path's end. It includes the surface's relaxation afterwards, and no barrier to it was searched for.", "eV": {"r²SCAN+rVV10": 0.42, "CCSD(T) on a cluster": 0.37, "HSE06-D3(BJ)": 0.41, "rev-vdW-DF2": 0.36, "RPBE": -0.22, "ωB97M-V": 0.42}, "agreement": "The slab's 4 methods with dispersion agree on the sign, and span 0.06 eV, or 14% of r²SCAN+rVV10's value. RPBE, without dispersion, has the opposite sign to r²SCAN+rVV10.", "zero_point_term_to_add_eV": {"r²SCAN+rVV10": -0.06}}], "rate_constants": {"about": "log₁₀ of rates in s⁻¹ over one saddle at one site, by harmonic transition-state theory. Each takes its method's energies, and r²SCAN+rVV10's quantum vibrations of the atoms that the zero-point terms cover, with those under 50 cm⁻¹ raised to that. The spread is that of the methods with dispersion. It isn't the whole error, since tunnelling, other paths, anharmonic motion and the other atoms' entropy are left out. None is given where a barrier is too low for the theory, or from a molecule that the method binds by under 3kT. They haven't been checked against measurements, and aren't rates of growth or etching.", "tables": [{"of": "From the gas over the saddle. It's for a free site and an ideal gas at 1 Torr, and holds while adsorbed molecules mostly desorb again. None is given where they would mostly fill the site. The products lie above this saddle, so the whole step can be far slower.", "rates": [{"celsius": 100, "log10_per_second": {"r²SCAN+rVV10": -14.4, "CCSD(T) on a cluster": -14.4, "HSE06-D3(BJ)": -10.2, "rev-vdW-DF2": -14.1, "RPBE": -27.7, "ωB97M-V": -14.7}, "spread_in_decades": 4.5}, {"celsius": 200, "log10_per_second": {"r²SCAN+rVV10": -10.9, "CCSD(T) on a cluster": -10.9, "HSE06-D3(BJ)": -7.6, "rev-vdW-DF2": -10.7, "RPBE": -21.4, "ωB97M-V": -11.1}, "spread_in_decades": 3.5}, {"celsius": 300, "log10_per_second": {"r²SCAN+rVV10": -8.6, "CCSD(T) on a cluster": -8.6, "HSE06-D3(BJ)": -5.9, "rev-vdW-DF2": -8.5, "RPBE": -17.3, "ωB97M-V": -8.8}, "spread_in_decades": 2.9}, {"celsius": 400, "log10_per_second": {"r²SCAN+rVV10": -7.0, "CCSD(T) on a cluster": -7.0, "HSE06-D3(BJ)": -4.7, "rev-vdW-DF2": -6.8, "RPBE": -14.4, "ωB97M-V": -7.1}, "spread_in_decades": 2.4}]}, {"of": "From the path's start over the saddle. The molecule can desorb instead, so this doesn't rank gases by how readily they react. The products lie above this saddle, so the whole step can be far slower.", "rates": [{"celsius": 100, "log10_per_second": {"r²SCAN+rVV10": -8.5, "CCSD(T) on a cluster": -10.1, "HSE06-D3(BJ)": -7.6, "rev-vdW-DF2": -7.8, "RPBE": null, "ωB97M-V": -10.5}, "spread_in_decades": 2.9}, {"celsius": 200, "log10_per_second": {"r²SCAN+rVV10": -3.9, "CCSD(T) on a cluster": -5.1, "HSE06-D3(BJ)": -3.2, "rev-vdW-DF2": -3.4, "RPBE": null, "ωB97M-V": -5.5}, "spread_in_decades": 2.3}, {"celsius": 300, "log10_per_second": {"r²SCAN+rVV10": -0.9, "CCSD(T) on a cluster": -1.9, "HSE06-D3(BJ)": -0.3, "rev-vdW-DF2": -0.4, "RPBE": null, "ωB97M-V": -2.2}, "spread_in_decades": 1.9}, {"celsius": 400, "log10_per_second": {"r²SCAN+rVV10": 1.3, "CCSD(T) on a cluster": 0.4, "HSE06-D3(BJ)": 1.8, "rev-vdW-DF2": 1.6, "RPBE": null, "ωB97M-V": 0.1}, "spread_in_decades": 1.7}]}, {"of": "Backwards from the path's end over the saddle. The molecule can desorb instead, so this doesn't rank gases by how readily they react.", "rates": [{"celsius": 100, "log10_per_second": {"r²SCAN+rVV10": 10.9, "CCSD(T) on a cluster": 10.1, "HSE06-D3(BJ)": 10.8, "rev-vdW-DF2": 11.0, "RPBE": null, "ωB97M-V": 10.1}, "spread_in_decades": 0.9}, {"celsius": 200, "log10_per_second": {"r²SCAN+rVV10": 11.4, "CCSD(T) on a cluster": 10.7, "HSE06-D3(BJ)": 11.3, "rev-vdW-DF2": 11.5, "RPBE": null, "ωB97M-V": 10.7}, "spread_in_decades": 0.8}, {"celsius": 300, "log10_per_second": {"r²SCAN+rVV10": 11.7, "CCSD(T) on a cluster": 11.2, "HSE06-D3(BJ)": 11.6, "rev-vdW-DF2": 11.7, "RPBE": null, "ωB97M-V": 11.2}, "spread_in_decades": 0.5}, {"celsius": 400, "log10_per_second": {"r²SCAN+rVV10": 11.9, "CCSD(T) on a cluster": 11.4, "HSE06-D3(BJ)": 11.8, "rev-vdW-DF2": 12.0, "RPBE": null, "ωB97M-V": 11.4}, "spread_in_decades": 0.6}]}]}, "notes": ["A separate search over sites and conformers found no product of this equation alone that lies more than 0.05 eV below this path's."], "states": {"about": "All of these are r²SCAN+rVV10's, unless a key names another method. An atom's number is its place in the cell, and a bonded neighbour is any atom within about 1.3 times the sum of the covalent radii, which at a saddle can be a mere contact. Energies count from the surface before the step, with any arriving gas far away. An imaginary wavenumber is from DFT's curvature along a direction that the optimiser's model gave, so its size is a lower limit. Stiff vibrations are the harmonic ones above 1300 cm⁻¹, of the atoms around the reacting bonds alone. Bader's charges are left out where their basins were doubtful, and on a slab with covalent bonds between like atoms, where their signs can mislead. Löwdin's are on another scale, and are too positive by the electrons that their orbitals miss, as their mean shows. A slab's gap and edges are those of the whole thin slab at its k-points, surface states and underside included, so they aren't the material's own. Those points omit Γ, so they can overstate even the slab's gap, and serve only to compare states. Where a molecule has no bound empty level, its LUMO is a state of its box. The dipole is the whole cell's, and is positive where its positive end is on top.", "in_order": [{"state": "the surface before the step", "is": "a minimum", "lengths_Å": {"Si55–H79": 1.49}, "stiff_vibrations_per_cm": [2155, 2161], "bonded_neighbours_Å": {"Si55": "H79 1.49, Si42 2.36, Si47 2.36, Si54 2.41", "H79": "Si55 1.49"}, "loewdin_charges_e": {"Si55": 0.15, "H79": -0.04, "mean of all atoms": 0.04}, "gap_eV": {"r²SCAN+rVV10": 1.69, "HSE06-D3(BJ)": 2.12}, "band_edges_from_the_vacuum_eV": {"r²SCAN+rVV10": {"highest_filled": -5.24, "lowest_empty": -3.56}, "HSE06-D3(BJ)": {"highest_filled": -5.49, "lowest_empty": -3.37}}, "dipole_e_Å": 0.04}, {"state": "the arriving gas", "is": "a molecule of ZrCl₄", "lengths_Å": {"Zr81–Cl83": 2.32}, "bonded_neighbours_Å": {"Zr81": "Cl82 2.32, Cl83 2.32, Cl85 2.32, Cl84 2.32", "Cl83": "Zr81 2.32"}, "loewdin_charges_e": {"Zr81": 1.23, "Cl83": -0.27, "mean of all atoms": 0.03}, "homo_lumo_gap_eV": {"r²SCAN+rVV10": 5.3, "HSE06-D3(BJ)": 6.2}}, {"state": "the path's start", "is": "a minimum", "energy_eV": -0.47, "lengths_Å": {"H79–Cl83": 2.97, "Zr81–Si55": 3.82, "Si55–H79": 1.51, "Zr81–Cl83": 2.34}, "stiff_vibrations_per_cm": [2068, 2165], "bonded_neighbours_Å": {"Si55": "H79 1.51, Si42 2.35, Si47 2.35, Si54 2.40", "H79": "Si55 1.51, Zr81 2.35", "Zr81": "Cl82 2.32, Cl85 2.34, Cl83 2.34, Cl84 2.34, H79 2.35", "Cl83": "Zr81 2.34"}, "loewdin_charges_e": {"Si55": 0.2, "H79": -0.14, "Zr81": 1.2, "Cl83": -0.28, "mean of all atoms": 0.04}, "gap_eV": {"r²SCAN+rVV10": 1.67, "HSE06-D3(BJ)": 2.1}, "dipole_e_Å": -0.21, "other_bonds_since_the_reactants": "H79–Zr81 formed"}, {"state": "the saddle", "is": "a saddle", "energy_eV": 1.17, "lengths_Å": {"H79–Cl83": 1.35, "Zr81–Si55": 2.78, "Si55–H79": 2.3, "Zr81–Cl83": 2.81}, "angles_deg": {"Si55–H79–Cl83": 147, "Zr81–Cl83–H79": 71, "H79–Si55–Zr81": 63, "Cl83–Zr81–Si55": 78}, "imaginary_wavenumber_per_cm": 233, "stiff_vibrations_per_cm": [2052, 2169], "bonded_neighbours_Å": {"Si55": "Si47 2.38, Si42 2.39, Si54 2.42, Zr81 2.78", "H79": "Cl83 1.35", "Zr81": "Cl85 2.34, Cl82 2.34, Cl84 2.34, Cl83 2.81, Si55 2.78", "Cl83": "H79 1.35, Zr81 2.81"}, "loewdin_charges_e": {"Si55": -0.24, "H79": 0.21, "Zr81": 1.12, "Cl83": -0.1, "mean of all atoms": 0.04}, "gap_eV": {"r²SCAN+rVV10": 1.68, "HSE06-D3(BJ)": 2.12}, "dipole_e_Å": -0.2}, {"state": "the path's end", "is": "a minimum", "energy_eV": 0.98, "lengths_Å": {"H79–Cl83": 1.32, "Zr81–Si55": 2.72, "Si55–H79": 3.65, "Zr81–Cl83": 2.85}, "stiff_vibrations_per_cm": [2164, 2386], "bonded_neighbours_Å": {"Si55": "Si42 2.37, Si47 2.37, Si54 2.42, Zr81 2.72", "H79": "Cl83 1.32", "Zr81": "Cl85 2.33, Cl82 2.35, Cl84 2.35, Cl83 2.85, Si55 2.72", "Cl83": "H79 1.32, Zr81 2.85"}, "loewdin_charges_e": {"Si55": -0.21, "H79": 0.25, "Zr81": 1.11, "Cl83": -0.09, "mean of all atoms": 0.04}, "gap_eV": {"r²SCAN+rVV10": 1.68, "HSE06-D3(BJ)": 2.11}, "dipole_e_Å": -0.15}, {"state": "the surface after the step", "is": "a minimum", "lengths_Å": {"Zr81–Si55": 2.68}, "stiff_vibrations_per_cm": [2143], "bonded_neighbours_Å": {"Si55": "Si47 2.36, Si42 2.37, Si54 2.43, Zr81 2.68", "Zr81": "Cl84 2.33, Cl82 2.33, Cl85 2.33, Si55 2.68"}, "loewdin_charges_e": {"Si55": -0.22, "Zr81": 1.13, "mean of all atoms": 0.04}, "gap_eV": {"r²SCAN+rVV10": 1.65, "HSE06-D3(BJ)": 2.1}, "band_edges_from_the_vacuum_eV": {"r²SCAN+rVV10": {"highest_filled": -5.4, "lowest_empty": -3.74}, "HSE06-D3(BJ)": {"highest_filled": -5.63, "lowest_empty": -3.54}}, "dipole_e_Å": -0.06}, {"state": "the leaving gas", "is": "a molecule of HCl", "lengths_Å": {"H79–Cl83": 1.28}, "stiff_vibrations_per_cm": [2974], "bonded_neighbours_Å": {"H79": "Cl83 1.28", "Cl83": "H79 1.28"}, "loewdin_charges_e": {"H79": 0.28, "Cl83": -0.19, "mean of all atoms": 0.05}, "homo_lumo_gap_eV": {"r²SCAN+rVV10": 7.77, "HSE06-D3(BJ)": 8.29}}]}, "structures": {"about": "Positions in Å of the reacting groups and the atoms that hold them, with the vacuum along +z. The slab is periodic in its plane, so two bonded atoms may be printed a cell apart. The minima and saddles are r²SCAN+rVV10's.", "the path's start": "Si42 6.85 9.43 13.73; Si47 9.60 12.17 13.73; Si54 10.38 8.64 14.94; Si55 8.68 10.34 14.89; H79 8.33 10.70 16.31; Zr81 7.29 11.70 18.17; Cl82 6.32 12.66 20.06; Cl83 5.46 10.77 17.06; Cl84 8.26 13.55 17.09; Cl85 8.81 10.16 19.05", "the saddle": "Si42 6.88 9.42 13.72; Si47 9.58 12.14 13.75; Si54 10.36 8.63 14.94; Si55 8.67 10.35 15.02; H79 6.54 10.51 15.88; Zr81 8.45 11.06 17.70; Cl82 7.79 9.37 19.18; Cl83 5.76 10.95 16.89; Cl84 8.02 13.32 18.09; Cl85 10.77 10.95 17.94", "the path's end": "Si42 6.89 9.45 13.72; Si47 9.59 12.14 13.74; Si54 10.36 8.65 14.93; Si55 8.66 10.36 15.00; H79 5.53 9.53 16.68; Zr81 8.36 10.86 17.65; Cl82 7.75 8.87 18.74; Cl83 5.59 10.82 16.97; Cl84 7.73 13.08 18.13; Cl85 10.66 10.95 18.04"}, "run_times": ["search for the step's paths with the learned potential PET-MAD and D3(BJ) (85 atoms): 825 s on 16 vCPUs (AMD EPYC).", "first guesses at the step's saddles with the learned potential PET-MAD and D3(BJ) (85 atoms): 206 s on 16 vCPUs (AMD EPYC).", "searches for saddles and their ends with a learned potential, and not DFT, 3 runs (85 atoms): 2 to 119 s each on one shared H100.", "turning groups about their bonds, with no energies: 3 s on 4 vCPUs (AMD EPYC).", "relaxations with a learned potential, and not DFT, 2 runs (83 to 85 atoms): 13 to 14 s each on one shared H100.", "checks of the proposed structures with the learned potential PET-MAD and D3(BJ), 2 runs (85 atoms): 35 to 57 s each on 8 vCPUs (AMD EPYC).", "r²SCAN+rVV10 relaxation in our DFT code, with the learned potential PET-MAD choosing the steps, 8 runs (80 to 85 atoms): 26 to 134 s each on 16 vCPUs (AMD EPYC, Intel Xeon).", "r²SCAN+rVV10 single point in our DFT code, with a search for lower electronic states, 11 runs (80 to 85 atoms): 51 to 152 s each on 16 vCPUs (AMD EPYC, Intel Xeon).", "r²SCAN+rVV10 relaxation of a molecule in our DFT code, with the learned potential PET-MAD choosing the steps, 2 runs (2 to 5 atoms): 17 to 31 s each on 8 vCPUs (AMD EPYC, Intel Xeon).", "r²SCAN+rVV10 single point of a molecule in our DFT code, with a search for lower electronic states, 2 runs (2 to 5 atoms): 22 to 29 s each on 8 vCPUs (AMD EPYC, Intel Xeon).", "r²SCAN+rVV10 search for saddles and their ends in our DFT code, with the learned potential PET-MAD choosing the steps (85 atoms): 1,227 s on 16 vCPUs (AMD EPYC 9755).", "search for the lowest product with the learned potential PET-MAD and D3(BJ) (85 atoms): 168 s on 16 vCPUs (AMD EPYC).", "rev-vdW-DF2 single point of a molecule in our DFT code, with a search for lower electronic states, 2 runs (2 to 5 atoms): 25 to 37 s each on 8 vCPUs (AMD EPYC, Intel Xeon).", "RPBE single point of a molecule in our DFT code, with a search for lower electronic states, 2 runs (2 to 5 atoms): 14 to 27 s each on 8 vCPUs (AMD EPYC, Intel Xeon).", "HSE06-D3(BJ) single point of a molecule in our DFT code, with a search for lower electronic states, 2 runs (2 to 5 atoms): 25 to 28 s each on 8 vCPUs (AMD EPYC, Intel Xeon).", "ωB97M-V single point of a molecule in our DFT code, with a search for lower electronic states, 2 runs (2 to 5 atoms): 55 to 65 s each on 8 vCPUs (AMD EPYC, Intel Xeon).", "rev-vdW-DF2 single point in our DFT code, with a search for lower electronic states (80 atoms): 31 s on 16 vCPUs (AMD EPYC).", "RPBE single point in our DFT code, with a search for lower electronic states (80 atoms): 25 s on 16 vCPUs (AMD EPYC).", "HSE06-D3(BJ) single point in our DFT code, with a search for lower electronic states (80 atoms): 15 s on one H200.", "ωB97M-V single point in our DFT code, with a search for lower electronic states (80 atoms): 31 s on one H200.", "rev-vdW-DF2 single points on 4 structures in our DFT code, with a search for lower electronic states (85 atoms): 199 s on 16 vCPUs (AMD EPYC).", "RPBE single points on 4 structures in our DFT code, with a search for lower electronic states (85 atoms): 200 s on 16 vCPUs (Intel Xeon).", "HSE06-D3(BJ) single points on 4 structures in our DFT code, with a search for lower electronic states (85 atoms): 1,417 s on 16 vCPUs (Intel Xeon).", "ωB97M-V single points on 4 structures in our DFT code, with a search for lower electronic states (85 atoms): 3,989 s on 16 vCPUs (AMD EPYC).", "r²SCAN+rVV10 force constants by finite differences in our DFT code, 5 runs (80 to 85 atoms): 186 to 1,265 s each on 16 vCPUs (AMD EPYC, Intel Xeon).", "r²SCAN+rVV10 force constants by finite differences in our DFT code, 2 runs (2 to 5 atoms): 52 to 104 s each on 8 vCPUs (AMD EPYC, Intel Xeon).", "single points of a molecule or a capped cluster in HSE06-D3(BJ), ωB97M-V, r²SCAN+rVV10, in a triple-zeta basis, in our DFT code, 7 runs (2 to 19 atoms): 3 to 48 s each on 8 vCPUs (AMD EPYC, Intel Xeon).", "CCSD(T) of a molecule or a capped cluster in a triple-zeta basis, with MP2 in a quadruple-zeta one, in our DFT code, 2 runs (2 to 14 atoms): 6 to 36 s each on 8 vCPUs (AMD EPYC, Intel Xeon).", "CCSD(T) of a molecule or a capped cluster in a triple-zeta basis, with MP2 in a quadruple-zeta one, in our DFT code, 2 runs (5 to 17 atoms): 31 to 156 s each on 16 vCPUs (AMD EPYC).", "CCSD(T) of a molecule or a capped cluster in a triple-zeta basis, with MP2 in a quadruple-zeta one, in our DFT code, 3 runs (19 atoms): 72 to 85 s each on 32 vCPUs (Intel Xeon)."]}